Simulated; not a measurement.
{"formula": "CsLu7Se11", "space_group": "Cmce", "property": "relaxed structure and ground state", "method": {"name": "PBEsol", "program": "dft", "in_general": "The crystal is relaxed with density functional theory in a plane-wave PAW code, using PBEsol, a GGA functional, with spin. DFT starts from a learned potential's guess (PET-MAD or PET-OMat) where that lies near the starting structure, and from the starting structure too where the guess goes far. A few collinear magnetic orders are tried wherever a moment survives, and the relaxation keeps the starting symmetry unless such an order lowers it. All this is at 0 K, for perfectly ordered crystals, without zero-point energy, spin–orbit coupling, a Hubbard U or long-range dispersion forces."}, "values": {"volume_Å3_per_atom": 27.51, "density_g_per_cm3": 7.07, "formation_energy_eV_per_atom": -1.794, "band_gap_eV": 1.26, "least_direct_gap_eV": 1.39, "magnetic_order": "none"}, "structure": {"cell": {"a": 15.74, "b": 13.725, "c": 19.357}, "sites": [["Cs", "8f", 0, 0.0847, 0.0982], ["Lu", "8c", 0.25, 0.25, 0], ["Lu", "8d", 0.375, 0, 0], ["Lu", "8f", 0, 0.094, 0.6744], ["Lu", "16g", 0.1267, 0.1737, 0.3289], ["Lu", "16g", 0.2467, 0.0823, 0.8404], ["Se", "8e", 0.25, 0.259, 0.25], ["Se", "8f", 0, 0.0768, 0.4113], ["Se", "8f", 0, 0.2385, 0.2467], ["Se", "16g", 0.1237, 0.1647, 0.5818], ["Se", "16g", 0.1262, 0.1702, 0.9174], ["Se", "16g", 0.1286, 0.0014, 0.747], ["Se", "16g", 0.2474, 0.0854, 0.4173]], "relaxed_in": "PBEsol", "starting_structure": "a measured one from the Crystallography Open Database", "before_relaxation": {"space_group": "Cmce", "cell": {"a": 15.849, "b": 13.858, "c": 19.509}, "sites": [["Cs", "8f", 0, 0.0869, 0.0931], ["Lu", "8c", 0.25, 0.25, 0], ["Lu", "8d", 0.3752, 0, 0], ["Lu", "8f", 0, 0.0953, 0.6754], ["Lu", "16g", 0.1266, 0.1742, 0.3281], ["Lu", "16g", 0.2456, 0.0816, 0.8405], ["Se", "8e", 0.25, 0.2606, 0.25], ["Se", "8f", 0, 0.0756, 0.4104], ["Se", "8f", 0, 0.237, 0.2459], ["Se", "16g", 0.1244, 0.1634, 0.5818], ["Se", "16g", 0.1264, 0.1703, 0.9175], ["Se", "16g", 0.1288, 0.0015, 0.7468], ["Se", "16g", 0.2468, 0.0861, 0.417]]}}, "measured": ["Measured at an unlisted temperature: a = 15.849 Å, b = 13.858 Å and c = 19.509 Å (Lin et al., Inorganic Chemistry, 2012; COD 4328907). The relaxed volume is 2.4% smaller. In the measured cell, the relaxed fractional coordinates put every atom within 0.11 Å of its measured place. One Cs atom's nearest Cs in the measured crystal lies at 4.36 Å, and in the relaxed one those two lie 4.46 Å apart. Either the calculation or the measurement may be at fault, since published coordinates are often much less sure than the cell."], "notes_on_the_results": {"notes": ["Relaxed CsLu₇Se₁₁: space group Cmce, 76 atoms in the primitive cell, 27.51 Å³ per atom, 7.07 g/cm³", "Neighbours: Cs has 11 Se at 3.57 to 4.19 Å. Lu1, Lu2, Lu3 and Lu4 have 6 Se at 2.69 to 2.88 Å [LuSe₆ octahedron, angles 84 to 97°]. Lu5 has 6 Se at 2.70 to 2.82 Å and 1 Lu at 3.50 Å [LuSe₆ octahedron, angles 85 to 96°]. Se1 has 4 Lu (2 at 2.73 and 2 at 2.79 Å). Se2 has 5 Lu (2 at 2.81, 1 at 2.87 and 2 at 2.88 Å). Se3 has 3 Lu (1 at 2.69 and 2 at 2.70 Å) and 1 Cs at 3.57 Å. Se4 and Se6 have 4 Lu at 2.76 to 2.82 Å and 1 Cs at 3.80 to 3.97 Å. Se5 has 3 Lu (1 at 2.70, 1 at 2.74 and 1 at 2.75 Å) and 2 Cs at 4.03 and 4.19 Å. Se7 has 4 Lu (1 at 2.74, 2 at 2.77 and 1 at 2.83 Å) and 1 Cs at 3.99 Å.", "Formation energy: −1.794 eV per atom, from bcc Cs (space group Im-3m), hcp Lu (space group P6_3/mmc) and trigonal Se (space group P3_121).", "Magnetism: no moments survive from a start with parallel spins.", "Band gap (PBEsol): 1.26 eV, indirect, from Γ to the zone-boundary point k = (1, 0, 0). The least direct gap is 1.39 eV, at Γ. Here k is in the reciprocal axes of the conventional cell."]}, "run_times": {"this_calculation": ["The learned potential PET-MAD, first guess at the structure, which DFT may not use (76 atoms): 16 s on 4 vCPUs (AMD EPYC).", "PBEsol single point, 2 runs (76 atoms): 79 s (8 k-points, spin-polarised) and 93 s (18 k-points) on 16 vCPUs (Intel Xeon).", "PBEsol relaxation (76 atoms, 8 k-points, 6 steps): 1.7 min on 16 vCPUs (Intel Xeon).", "PBEsol single point with band energies, 2 runs (76 atoms, 8 k-points): 96 s (bands at 8 k-points) and 1.8 min (bands at 12 k-points) on 16 vCPUs (Intel Xeon).", "Together these used 2.1 vCPU-hours."]}}